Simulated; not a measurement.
{"formula": "Ag2MnSnS4", "space_group": "Pmn2_1", "property": "orbital make-up of the electronic states", "method": {"name": "r²SCAN, with Löwdin's projections of the states", "program": "our DFT code", "known_error": "In our tests on 61 crystals, our DFT code and VASP agreed within 0.05 eV on a centre and 1 point on a share nine times in ten, but another choice of orbitals often changes a share by 10 to 60% of itself, and typically moves a centre by 0.1 eV, or by 0.3 for an early metal's d and 0.7 for a metal's p."}, "notes": ["Our DFT code projects the states on free atoms' orbitals, made orthogonal by Löwdin's method, and our own script averages over energy, so counts and shares are approximate.", "A shell's centre is the mean energy of the middle 80% of its filled states, over all its element's atoms, and its marks are the means around their 10% and 90% points. Its count includes its share of the bonds, so a formally empty shell has one too.", "Energies are from the valence-band top, and states are counted down to −12 eV, or −17 for Sn 5s, Sn 5p and S 3p. A shell may have gaps between its marks, so its centre is a mean and needn't be a level. Weight in a distant band can pull a mark far out, and the centre too.", "The shares of the highest filled and the lowest empty state are means over any states that are degenerate with them. Those within 0.3 eV can differ, since a flatter band nearby can outweigh that state.", "These states are calculated without spin–orbit coupling, which would split Sn 5p.", "The remaining notes are on the crystal's structure and ground state.", "r²SCAN can choose the wrong magnetic order, or give one to a crystal that really has none."], "caution": "Some of these results are doubtful; see the notes after them.", "values": {"filled_shells": {"Ag 4d": {"electrons_per_atom": 9.8, "centre_eV": -3.02, "lower_mark_eV": -4.3, "upper_mark_eV": -1.2}, "Mn 3d": {"electrons_per_atom": 5.3, "centre_eV": -2.68, "lower_mark_eV": -4.3, "upper_mark_eV": -0.9}, "Sn 5s": {"electrons_per_atom": 1.2, "centre_eV": -8.84, "lower_mark_eV": -13.8, "upper_mark_eV": -5.6}, "Sn 5p": {"electrons_per_atom": 1.9, "centre_eV": null, "lower_mark_eV": null, "upper_mark_eV": -1.9}, "S 3p": {"electrons_per_atom": 4.9, "centre_eV": -3.1, "lower_mark_eV": -5.2, "upper_mark_eV": -0.7}}, "shares_within_0.3_eV_of_the_valence_band_top_percent": {"S 3p": 62, "Ag 4d": 22, "Mn 3d": 12, "Sn 5p": 1, "the rest": 3}, "shares_within_0.3_eV_of_the_conduction_band_bottom_percent": {"S 3p": 27, "Sn 5s": 21, "Mn 3d": 7, "Ag 4d": 2, "Sn 5p": 1, "the rest": 43}, "shares_of_the_highest_filled_state_percent": {"S 3p": 63, "Ag 4d": 22, "Mn 3d": 12, "Sn 5p": 1, "the rest": 2}, "shares_of_the_lowest_empty_state_percent": {"Sn 5s": 21, "S 3p": 20, "Mn 3d": 3, "Ag 4d": 1, "the rest": 55}}, "structure": {"cell": {"a": 7.896, "b": 7.143, "c": 6.694}, "sites": [["Ag", "4b", 0.253, 0.1725, 0], ["Mn", "2a", 0, 0.6576, 0.0176], ["Sn", "2a", 0, 0.3362, 0.5139], ["S", "2a", 0, 0.3465, 0.1531], ["S", "2a", 0, 0.6459, 0.6568], ["S", "4b", 0.2495, 0.8321, 0.1222]], "relaxed_in": "r²SCAN", "starting_structure": "a calculated one from the Materials Project"}, "ground_state": {"method": "r²SCAN", "program": "our DFT code", "energy_above_hull_meV_per_atom": 5, "magnetic_order": "antiferromagnetic"}, "notes_on_the_results": {"notes": ["Part of Sn 5p lies far down, among the s bands, which pull its lower mark down to −13.0 eV, and can pull its centre too, which comes out at −6.21 eV, so neither is given as a value.", "The rest of the states lies in shells that aren't named, such as most elements' outer s, or in no orbital, as between the atoms. At the conduction-band bottom it is so large that the named shells are a poor description. Most metals' empty p shells aren't projected on, so their neighbours' counts and shares take in part of that weight.", "The remaining notes are on the crystal's structure and ground state.", "The crystal lies 5 meV per atom above another structure of this formula, one built by analogy with a form of Ag₂ZnSnS₄, in space group I-4.", "Without a U, the gap in r²SCAN of a compound with moments on an open d shell can be several times too narrow."]}, "run_times": {"this_property": ["Our DFT code, r²SCAN single point with density of states (32 atoms, 36 k-points, 288-point k-mesh for the density of states, spin-polarised): 7.9 min on 16 vCPUs (AMD EPYC)."]}}